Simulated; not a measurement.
{"formula": "C12H16Cu3N16O2", "space_group": "C2/m", "property": "orbital make-up of the electronic states", "method": {"name": "r²SCAN+rVV10, with Löwdin's projections of the states", "program": "our DFT code", "known_error": "In our tests on 61 crystals, our DFT code and VASP agreed within 0.05 eV on a centre and 1 point on a share nine times in ten, but another choice of orbitals often changes a share by 10 to 60% of itself, and typically moves a centre by 0.1 eV, or by 0.3 for an early metal's d and 0.7 for a metal's p."}, "notes": ["Our DFT code projects the states on free atoms' orbitals, made orthogonal by Löwdin's method, and our own script averages over energy, so counts and shares are approximate.", "A shell's centre is the mean energy of the middle 80% of its filled states, over all its element's atoms, and its marks are the means around their 10% and 90% points. Its count includes its share of the bonds, so a formally empty shell has one too.", "Energies are from the valence-band top, and states are counted down to −12 eV. A shell may have gaps between its marks, so its centre is a mean and needn't be a level. Weight in a distant band can pull a mark far out, and the centre too.", "The shares of the highest filled and the lowest empty state are means over any states that are degenerate with them. Those within 0.3 eV can differ, since a flatter band nearby can outweigh that state.", "The rest of the states lies in shells that aren't named, such as most elements' outer s, or in no orbital, as between the atoms. Most metals' empty p shells aren't projected on, so their neighbours' counts and shares take in part of that weight.", "The remaining notes are on the crystal's structure and ground state.", "Without a U, the gap in r²SCAN+rVV10 of a compound with moments on an open d shell can be several times too narrow.", "r²SCAN+rVV10 can choose the wrong magnetic order, or give one to a crystal that really has none."], "caution": "Some of these results are doubtful; see the notes after them.", "structure": {"cell": {"a": 7.525, "b": 17.185, "c": 7.655, "beta": 110.91}, "sites": [["Cu", "2a", 0, 0, 0], ["Cu", "4h", 0, 0.2693, 0.5], ["C", "8j", 0.0242, 0.1389, 0.7694], ["C", "8j", 0.1899, 0.4324, 0.2334], ["C", "8j", 0.2349, 0.1385, 0.8351], ["O", "4i", 0.266, 0, 0.8504], ["N", "8j", 0.0846, 0.0853, 0.19], ["N", "8j", 0.0865, 0.1923, 0.3441], ["N", "8j", 0.2328, 0.3295, 0.6306], ["N", "8j", 0.2344, 0.3939, 0.7221], ["H", "8j", 0.0363, 0.4283, 0.2], ["H", "8j", 0.2054, 0.3598, 0.012], ["H", "8j", 0.2184, 0.3094, 0.2181], ["H", "8j", 0.2566, 0.4373, 0.3863]], "relaxed_in": "r²SCAN+rVV10", "starting_structure": "a measured one from the Crystallography Open Database"}, "values": {"filled_shells": {"Cu 3d": {"electrons_per_atom": 9.5, "centre_eV": -1.62, "lower_mark_eV": -4.6, "upper_mark_eV": -0.2}, "C 2p": {"electrons_per_atom": 2.5, "centre_eV": -6.31, "lower_mark_eV": -9.2, "upper_mark_eV": -3.4}, "O 2p": {"electrons_per_atom": 4.3, "centre_eV": -4.92, "lower_mark_eV": -9.1, "upper_mark_eV": -1.9}, "N 2p": {"electrons_per_atom": 3.0, "centre_eV": -5.4, "lower_mark_eV": -9.5, "upper_mark_eV": -2.7}, "H 1s": {"electrons_per_atom": 0.7, "centre_eV": -6.21, "lower_mark_eV": -10.2, "upper_mark_eV": -3.1}}, "shares_within_0.3_eV_of_the_valence_band_top_percent": {"Cu 3d": 76, "N 2p": 15, "C 2p": 2, "the rest": 7}, "shares_within_0.3_eV_of_the_conduction_band_bottom_percent": {"Cu 3d": 59, "N 2p": 27, "C 2p": 1, "the rest": 13}, "shares_of_the_highest_filled_state_percent": {"Cu 3d": 76, "N 2p": 16, "C 2p": 1, "the rest": 7}, "shares_of_the_lowest_empty_state_percent": {"Cu 3d": 59, "N 2p": 27, "C 2p": 1, "the rest": 13}}, "ground_state": {"method": "r²SCAN+rVV10", "program": "our DFT code", "energy_above_hull_meV_per_atom": 281, "magnetic_order": "antiferromagnetic"}, "notes_on_the_results": {"notes": ["What a shell has below the lowest energy that is counted, as in the 2s bands of N, O and F, is left out, so its count can be short. That limit may run through a band here, so the marks and centres of H 1s may depend on it.", "The remaining notes are on the crystal's structure and ground state.", "The spins lie 7.5 Å or more apart and hardly couple, so they would be paramagnetic at all but the lowest temperatures."]}, "run_times": {"this_property": ["Our DFT code, r²SCAN+rVV10 single point with density of states (98 atoms, 75 k-points, 256-point k-mesh for the density of states, spin-polarised): 11 min on 16 vCPUs (AMD EPYC)."]}}